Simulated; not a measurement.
{"formula": "CaAg2O4", "space_group": "I4_1/a", "property": "lattice thermal conductivity", "of": {"temperature_K": 300}, "method": {"name": "the phonons' Boltzmann equation with three-phonon, four-phonon and isotope scattering, and wave-like tunnelling between branches, on forces from r²SCAN", "program": "The DFT code, phono3py 4.13 and FourPhonon 1.3, with our own scripts for the force constants", "known_error": "In our test of r²SCAN near 300 K on 44 crystals that are bonded in three dimensions, it lay typically 13% above single crystals' measured values and 50% above polycrystals', and one in ten was off by a factor of 2."}, "notes": ["The conductivity is a mean over directions, for the perfect lattice as it is at 0 K, whether or not that survives to this temperature.", "The force constants were fitted to the forces in 100 randomly displaced supercells, with Born charges found by perturbation theory with r²SCAN.", "The strongest bonds set the cubic forces' share, which says little of a loosely held atom.", "The carriers' medians are weighted by the heat that each mode carries, and that of the free path needn't be the product of the other two. These medians follow whichever modes still carry the heat, so more scattering can raise them.", "Branches are counted from the lowest at each wavevector.", "The phonons' mesh has 490 wavevectors, and a listed mode's share of the heat is that of all its equivalent wavevectors together. The modes nearest Γ also stand for the longer waves that the mesh misses, so their shares, and those of the lowest frequencies, depend on the mesh.", "Tunnelling between branches is in the conductivity, and is left out of the shares of the heat and of the medians.", "The crystal is taken as perfectly ordered, and any mixing of its elements on one kind of site, as in a solid solution, would usually lower the conductivity, and greatly if their masses differ widely.", "Wavevectors q are in the reciprocal axes of the conventional cell.", "The remaining notes are on the crystal's structure and ground state.", "In our tests on oxides and fluorides of Cu or Ag that is beyond divalent, the gap in r²SCAN was typically 45 to 65% narrower than HSE06's, which may itself be too wide."], "caution": "The crystal's structure or ground state is in some doubt; see the notes after the results.", "values": {"conductivity_W_per_m_K": 11, "conductivity_by_axis_W_per_m_K": {"a": 11, "b": 11, "c": 12}, "isotopically_pure_conductivity_W_per_m_K": 11, "conductivity_in_100_nm_grains_W_per_m_K": 6.8, "conductivity_by_axis_within_one_100_nm_grain_W_per_m_K": {"a": 6.5, "b": 6.5, "c": 7.6}, "frequency_below_which_heat_is_carried_in_100_nm_grains_cm-1": {"50%": 83, "90%": 195}, "percent_of_heat_by_the_lowest_three_branches_in_100_nm_grains": 70, "lattice_thermal_diffusivity_mm2_per_s": 4.4, "isochoric_heat_capacity_MJ_per_m3_K": 2.59, "heat_carriers": {"median_free_path_nm": 51, "median_speed_km_per_s": 2.9, "median_lifetime_ps": 17, "percent_of_heat_capacity_that_carries_half_the_heat": 1.3}, "frequency_below_which_heat_is_carried_cm-1": {"50%": 64, "90%": 147}, "percent_of_heat_by_frequency_cm-1": {"0 to 25": 12, "25 to 50": 25, "50 to 75": 24, "75 to 100": 19, "100 to 125": 7, "125 to 150": 5, "150 to 175": 2, "175 to 200": 2, "200 to 225": 1, "over 225": 5}, "percent_of_heat_by_branch": {"1": 36, "2": 25, "3": 20, "4": 2, "5": 2, "6": 2, "7 to 42": 12}, "modes_that_carry_the_most_heat": [{"branch": 2, "at": "q = (1/7, 0, 0)", "equivalent_wavevectors": 4, "frequency_cm-1": 23, "speed_km_per_s": 2.9, "lifetime_ps": 160, "percent_of_heat": 4.6}, {"branch": 3, "at": "q = (1/7, 0, 1/5)", "equivalent_wavevectors": 8, "frequency_cm-1": 58, "speed_km_per_s": 5.5, "lifetime_ps": 21, "percent_of_heat": 3.4}, {"branch": 3, "at": "q = (1/7, 0, 0)", "equivalent_wavevectors": 4, "frequency_cm-1": 42, "speed_km_per_s": 5.1, "lifetime_ps": 37, "percent_of_heat": 3.3}, {"branch": 1, "at": "q = (1/7, 0, 1/5)", "equivalent_wavevectors": 8, "frequency_cm-1": 27, "speed_km_per_s": 2.9, "lifetime_ps": 59, "percent_of_heat": 2.7}, {"branch": 1, "at": "q = (1/7, 1/7, 1/5)", "equivalent_wavevectors": 8, "frequency_cm-1": 36, "speed_km_per_s": 3.1, "lifetime_ps": 55, "percent_of_heat": 2.6}, {"branch": 1, "at": "q = (1/7, 0, 0)", "equivalent_wavevectors": 4, "frequency_cm-1": 20, "speed_km_per_s": 3.3, "lifetime_ps": 73, "percent_of_heat": 2.6}, {"branch": 2, "at": "q = (0, 0, 1/5)", "equivalent_wavevectors": 2, "frequency_cm-1": 19, "speed_km_per_s": 2.9, "lifetime_ps": 200, "percent_of_heat": 2.2}, {"branch": 1, "at": "q = (0, 0, 1/5)", "equivalent_wavevectors": 2, "frequency_cm-1": 19, "speed_km_per_s": 2.9, "lifetime_ps": 200, "percent_of_heat": 2.2}], "heat_capacity_weighted_anharmonic_linewidth_percent_of_frequency": 1.1, "cubic_forces_at_classical_thermal_displacements_percent_of_harmonic": 16, "four_phonon_percent_of_heat_carrying_phonons_scattering": 4, "tunnelling_percent_of_conductivity": 3}, "structure": {"origin_choice": 2, "cell": {"a": 5.939, "c": 10.056}, "sites": [["Ag", "8c", 0, 0, 0], ["Ca", "4b", 0, 0.25, 0.625], ["O", "16f", 0.1488, 0.0456, 0.8233]], "relaxed_in": "r²SCAN", "starting_structure": "a calculated one from the Materials Project"}, "ground_state": {"method": "r²SCAN", "program": "dft", "energy_above_hull_meV_per_atom": 0, "magnetic_order": "none"}, "notes_on_the_results": {"notes": ["The conductivity would be 4% higher without four-phonon scattering, and unchanged in the relaxation-time approximation.", "Our own correction for the longest sound waves, which phono3py's mesh samples poorly, gives 13% of the conductivity.", "The grains' walls are taken to scatter every phonon. The conductivity in grains includes 0.31 W/(m K) of tunnelling, which was calculated again with the walls' scattering added to the modes' widths. The values by axis within one grain include tunnelling.", "By the fitted force constants, the lowest optical mode at Γ is 131 cm⁻¹, moving the atoms mostly perpendicular to c, with 85% of its kinetic energy on Ag and 15% on O; and the lowest mode of the waves that double the cell, at q = (1/2, 0, 1/2), is 85 cm⁻¹, moving the atoms mostly perpendicular to c, with 53% of its kinetic energy on Ag, 28% on O and 20% on Ca. A mode can be low because its atoms are heavy, so these shares needn't show which atom is held most loosely.", "A separate calculation of its harmonic spectrum, by frozen waves, found no imaginary mode at its own wavevectors.", "The remaining notes are on the crystal's structure and ground state.", "Learned potentials relaxed some other structures of this formula and put them higher, and DFT didn't calculate them, so one may still be lower."]}, "run_times": {"this_property": ["Drawing of randomly displaced supercells: 2 s on 4 vCPUs (AMD EPYC).", "r²SCAN single point, 90 runs: from 7 s (56 atoms, 9 k-points) to 27 s (70 atoms, 16 k-points) on 16 vCPUs (AMD EPYC), summing to 21 min.", "r²SCAN single point, 14 runs (42 atoms): from 20 s (9 k-points) to 35 s (12 k-points) on 4 vCPUs (AMD EPYC), summing to 6.8 min.", "r²SCAN DFPT permittivity and Born charges with their ground state (14 atoms, 128 k-points, further k-points of its own for the field's response): 43 s on 4 vCPUs (Intel Xeon 6975P-C).", "phono3py and FourPhonon, phonon Boltzmann transport with three-phonon scattering and randomly sampled four-phonon processes, after a fit of force constants to given forces (14 atoms, 490 three-phonon q-points): 4.8 min on 16 vCPUs (AMD EPYC).", "Together these used 7.4 vCPU-hours."]}}